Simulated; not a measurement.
{"formula": "K2LiScP2", "space_group": "Ibam", "property": "relaxed structure and formation energy", "method": {"name": "r²SCAN+rVV10", "program": "dft"}, "notes": ["A learned potential took the relaxation's first steps, and DFT finished it. No distortion of lower symmetry was looked for, except any that an order of spins or orbitals brings, so the crystal may be unstable against one.", "The hull is built from a list of measured and predicted phases of these elements, in the same method. Most of those were relaxed by a learned potential and then loosely by DFT, which in a few left the potential's cell as it was.", "In our tests the cohesive energies of 22 transition metals missed by 0.4 eV per atom on average, and a compound carries its elements' errors in proportion.", "Our list of phases has no other structure of this formula, so none was compared.", "The gap in r²SCAN+rVV10 is typically 20 to 30% too narrow, by our tests."], "values": {"formation_energy_eV_per_atom": -0.959, "energy_above_hull_meV_per_atom": 0, "cohesive_energy_eV_per_atom": 3.42, "band_gap_eV": 1.57, "gap_is_direct": false, "least_direct_gap_eV": 1.59, "density_g_per_cm3": 2.12, "volume_Å3_per_atom": 25.12, "magnetic_order": "none", "dimensions_of_bonding": 3, "is_polar": false, "nearest_neighbours_Å": {"Sc–P": 2.57, "Li–P": 2.69, "K–P": 3.32}, "neighbours": {"K": "5 P at 3.32 to 3.59 Å, 2 Li at 3.35 Å and 2 Sc at 3.58 Å [1 more P at 3.92 Å]", "Li": "4 P at 2.69 Å and 2 Sc at 3.21 Å [LiP₄ tetrahedron, angles 101 to 122°]", "Sc": "4 P at 2.57 Å, 2 Li at 3.21 Å and 2 Sc at 3.25 Å [ScP₄ tetrahedron, angles 102 to 119°]", "P": "2 Sc at 2.57 Å, 2 Li at 2.69 Å and 5 K at 3.32 to 3.59 Å"}, "shortest_distances_of_other_pairs_Å": {"Li–Li": 3.25, "K–K": 3.8}, "lowest_mixture_of_other_formulas": [{"formula": "K3ScP2", "space_group": "Ibam", "share_of_atoms": 0.5, "formation_energy_eV_per_atom": -0.832, "structure_is_by_analogy": true}, {"formula": "KLi2P", "space_group": "Pmmn", "share_of_atoms": 0.333, "formation_energy_eV_per_atom": -0.661, "structure_is_by_analogy": true}, {"formula": "ScP", "space_group": "Fm-3m", "share_of_atoms": 0.167, "formation_energy_eV_per_atom": -1.709, "structure_is_from": "the Materials Project"}], "energy_above_that_mixture_meV_per_atom": -38}, "structure": {"cell": {"a": 6.419, "b": 14.464, "c": 6.493}, "sites": [["K", "8j", 0.2118, 0.1794, 0], ["Li", "4a", 0, 0, 0.25], ["Sc", "4b", 0.5, 0, 0.25], ["P", "8j", 0.2343, 0.4095, 0]], "relaxed_in": "r²SCAN+rVV10", "before_relaxation": {"source": "a calculated one from the Open Quantum Materials Database", "space_group": "Ibam", "cell": {"a": 6.42, "b": 14.549, "c": 6.516}, "sites": [["K", "8j", 0.2134, 0.1793, 0], ["Li", "4a", 0, 0, 0.25], ["Sc", "4b", 0.5, 0, 0.25], ["P", "8j", 0.2346, 0.4097, 0]]}}, "notes_on_the_results": {"notes": ["Through its 4 P, Li shares edges with 2 Li and 2 Sc, and corners with 4 Sc. Through its 4 P, Sc shares edges with 2 Li and 2 Sc, and corners with 4 Li. That count leaves out K.", "The formation energy is relative to bcc K, bcc Li, hcp Sc (ferromagnetic in r²SCAN+rVV10, unlike the real metal; the moments lower that metal by about 40 meV per Sc atom) and black P (measured enthalpies usually start from red P or else from white P, which lies higher).", "The relaxed crystal is itself among the listed phases, one from OQMD.", "No moments survive from a start with parallel spins.", "The band gap is indirect, from a point near k = (0.48, 0, 0) to a point near k = (0.57, 0, 0). At their nearest, the two edges' k-points lie 0.09 Å⁻¹ apart. The least direct gap lies at a point near k = (0.51, 0, 0). Here k is in the reciprocal axes of the conventional cell."], "on_the_method": {"known_error": "On compounds with a large volume per atom in our tests, it missed measured formation enthalpies by 0.06 eV per atom and volumes by 1.7% on average. Its competing phases and elements may have used any of our builds. Put on one zero, their energies agreed within 0.13 meV per atom in nine of ten, but about one magnetic run in fifty ended in another state."}}, "run_times": {"relaxation_and_ground_state": ["The learned potential PET-MAD, first guess at the structure, which DFT may not use (12 atoms): 14 s on 4 vCPUs (AMD EPYC).", "r²SCAN+rVV10 single point, 2 runs (12 atoms): 13 s (32 k-points, spin-polarised) and 13 s (128 k-points) on 4 vCPUs.", "r²SCAN+rVV10 relaxation (12 atoms, 32 k-points, 5 steps): 16 s on 4 vCPUs (Intel Xeon).", "r²SCAN+rVV10 single point with band energies (12 atoms, 32 k-points, bands at 60 k-points): 4 s on 16 vCPUs (AMD EPYC).", "r²SCAN+rVV10 single point with band energies, 2 runs (12 atoms, 32 k-points): 11 s (bands at 20 k-points) and 19 s (bands at 27 k-points) on 4 vCPUs.", "Together these used 6.8 vCPU-minutes."]}}